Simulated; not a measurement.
{"formula": "Ca2Ti6O11N2", "space_group": "Cm", "property": "orbital make-up of the electronic states", "method": {"name": "r²SCAN, with Löwdin's projections of the states", "program": "our DFT code", "known_error": "In our tests on 61 crystals, our DFT code and VASP agreed within 0.05 eV on a centre and 1 point on a share nine times in ten, but another choice of orbitals often changes a share by 10 to 60% of itself, and typically moves a centre by 0.1 eV, or by 0.3 for an early metal's d and 0.7 for a metal's p."}, "notes": ["Our DFT code projects the states on free atoms' orbitals, made orthogonal by Löwdin's method, and our own script averages over energy, so counts and shares are approximate.", "A shell's centre is the mean energy of the middle 80% of its filled states, over all its element's atoms, and its marks are the means around their 10% and 90% points. Its count includes its share of the bonds, so a formally empty shell has one too.", "What a shell has below the lowest energy that is counted, as in the 2s bands of N, O and F, is left out, so its count can be short.", "Energies are from the valence-band top, and states are counted down to −12 eV. A shell may have gaps between its marks, so its centre is a mean and needn't be a level. Weight in a distant band can pull a mark far out, and the centre too.", "The shares of the highest filled and the lowest empty state are means over any states that are degenerate with them. Those within 0.3 eV can differ, since a flatter band nearby can outweigh that state.", "The rest of the states lies in shells that aren't named, such as most elements' outer s, or in no orbital, as between the atoms. Most metals' empty p shells aren't projected on, so their neighbours' counts and shares take in part of that weight.", "The empty d shell of Ca is projected on for the shares, and not for the counts.", "The d shell of Ca is wide enough to take in part of the neighbours' states, so its weight in the filled states can be too high.", "The remaining notes are on the crystal's structure and ground state.", "The gap in r²SCAN is typically 20 to 30% too narrow, by our tests."], "caution": "The crystal's structure or ground state is in some doubt; see the notes after the results.", "structure": {"cell": {"a": 14.825, "b": 3.735, "c": 9.498, "beta": 101.16}, "sites": [["Ca", "2a", 0, 0, 0], ["Ca", "2a", 0.0825, 0, 0.5376], ["Ti", "2a", 0.3088, 0, 0.0493], ["Ti", "2a", 0.3665, 0, 0.3762], ["Ti", "2a", 0.4213, 0, 0.6986], ["Ti", "2a", 0.6588, 0, 0.8742], ["Ti", "2a", 0.6915, 0, 0.2405], ["Ti", "2a", 0.7686, 0, 0.555], ["O", "2a", 0.1735, 0, 0.9176], ["O", "2a", 0.2285, 0, 0.2306], ["O", "2a", 0.2845, 0, 0.5771], ["O", "2a", 0.3793, 0, 0.9221], ["O", "2a", 0.4074, 0, 0.2063], ["O", "2a", 0.5326, 0, 0.8315], ["O", "2a", 0.5893, 0, 0.1073], ["O", "2a", 0.6499, 0, 0.4153], ["O", "2a", 0.6758, 0, 0.6935], ["O", "2a", 0.7703, 0, 0.0481], ["O", "2a", 0.8881, 0, 0.706], ["N", "2a", 0.4688, 0, 0.5328], ["N", "2a", 0.8249, 0, 0.3929]], "relaxed_in": "r²SCAN", "starting_structure": "a calculated one from the Materials Project"}, "values": {"filled_shells": {"Ti 3d": {"electrons_per_atom": 2.0, "centre_eV": -3.32, "lower_mark_eV": -4.9, "upper_mark_eV": -1.2}, "O 2p": {"electrons_per_atom": 4.9, "centre_eV": -2.94, "lower_mark_eV": -4.7, "upper_mark_eV": -1.2}, "N 2p": {"electrons_per_atom": 4.2, "centre_eV": -1.38, "lower_mark_eV": -3.7, "upper_mark_eV": -0.2}}, "shares_within_0.3_eV_of_the_valence_band_top_percent": {"N 2p": 56, "O 2p": 25, "Ti 3d": 14, "Ca 3d": 2, "the rest": 3}, "shares_within_0.3_eV_of_the_conduction_band_bottom_percent": {"Ti 3d": 89, "O 2p": 7, "N 2p": 2, "Ca 3d": 1, "the rest": 1}, "shares_of_the_highest_filled_state_percent": {"N 2p": 58, "O 2p": 21, "Ti 3d": 16, "Ca 3d": 3, "the rest": 2}, "shares_of_the_lowest_empty_state_percent": {"Ti 3d": 90, "O 2p": 5, "N 2p": 2, "Ca 3d": 2, "the rest": 1}}, "ground_state": {"method": "r²SCAN", "program": "our DFT code", "energy_above_hull_meV_per_atom": 88, "magnetic_order": "none"}, "notes_on_the_results": {"notes": ["The remaining notes are on the crystal's structure and ground state.", "The crystal's relaxation moved far from the starting structure.", "Another structure of this formula, one from the Materials Project in space group Cm too but with its atoms arranged differently, lies 19 meV per atom below the crystal."]}, "run_times": {"this_property": ["Our DFT code, r²SCAN single point with density of states, 2 runs (21 atoms, 147 k-points, 1,350-point k-mesh for the density of states): 2.4 to 3.1 min each on 16 vCPUs (Intel Xeon).", "Of these, the runs added for the analysis of the shells (methods run: r²SCAN) used 38 vCPU-minutes.", "Of these, the runs added for the analysis of the band edges (methods run: r²SCAN) used 49 vCPU-minutes.", "A calculation may also rest on runs that weren't added for it."]}}